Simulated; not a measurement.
{"formula": "CaMgAuAl", "space_group": "C2/m", "property": "orbital make-up of the electronic states", "method": {"name": "r²SCAN, with Löwdin's projections of the states", "program": "our DFT code", "known_error": "In our tests on 61 crystals, our DFT code and VASP agreed within 0.05 eV on a centre and 1 point on a share nine times in ten, but another choice of orbitals often changes a share by 10 to 60% of itself, and typically moves a centre by 0.1 eV, or by 0.3 for an early metal's d and 0.7 for a metal's p."}, "notes": ["Our DFT code projects the states on free atoms' orbitals, made orthogonal by Löwdin's method, and our own script averages over energy, so counts and shares are approximate.", "A shell's centre is the mean energy of the middle 80% of its filled states, over all its element's atoms, and its marks are the means around their 10% and 90% points. Its count includes its share of the bonds, so a formally empty shell has one too.", "Energies are from the Fermi level, and states are counted down to −12 eV, or −17 for Al 3p. A shell may have gaps between its marks, so its centre is a mean and needn't be a level. Weight in a distant band can pull a mark far out, and the centre too.", "Densities of states are of both spins, and are converged to about 5%, except beside narrow peaks and in dips. Those at the Fermi level are averaged over about 0.1 eV, so beside a steep edge they take in its tail.", "The rest of the states lies in shells that aren't named, such as most elements' outer s, or in no orbital, as between the atoms. Most metals' empty p shells aren't projected on, so their neighbours' counts and shares take in part of that weight.", "The empty d shell of Ca is projected on for the shares, and not for the counts.", "The d shell of Ca is wide enough to take in part of the neighbours' states, so its weight at the Fermi level can be too high.", "These states are calculated without spin–orbit coupling, which would split Au 5d."], "values": {"filled_shells": {"Au 5d": {"electrons_per_atom": 9.7, "centre_eV": -5.33, "lower_mark_eV": -6.0, "upper_mark_eV": -4.6}, "Al 3p": {"electrons_per_atom": 2.8, "centre_eV": -2.68, "lower_mark_eV": -6.4, "upper_mark_eV": -0.4}}, "states_at_the_fermi_level_per_eV_per_atom": 0.39, "mean_states_per_eV_per_atom_in_ranges_from_the_fermi_level": {"−1.5 to 0 eV": 0.44, "−0.3 to 0 eV": 0.47, "0 to 0.3 eV": 0.4, "0 to 1.5 eV": 0.33}, "shares_at_the_fermi_level_percent": {"Al 3p": 31, "Ca 3d": 27, "Au 5d": 4, "the rest": 39}, "states_at_the_fermi_level_per_eV_per_atom_of_its_element": {"Ca 3d": 0.42, "Au 5d": 0.056, "Al 3p": 0.47}}, "structure": {"cell": {"a": 10.405, "b": 4.431, "c": 7.636, "beta": 93.33}, "sites": [["Ca", "4i", 0.0639, 0, 0.2647], ["Mg", "4i", 0.3445, 0, 0.0589], ["Au", "4i", 0.2209, 0, 0.7254], ["Al", "4i", 0.3554, 0, 0.4444]], "relaxed_in": "r²SCAN", "starting_structure": "a calculated one from the Open Quantum Materials Database"}, "ground_state": {"method": "r²SCAN", "program": "our DFT code", "energy_above_hull_meV_per_atom": 22, "magnetic_order": "none"}, "notes_on_the_results": {"notes": ["Within 1.5 eV of the Fermi level the density of states, per eV and atom and averaged over about 0.1 eV, is highest (0.52) at −0.25 eV. It stays above half of that from −2.53 to +0.93 eV, which reaches beyond those 1.5 eV. Within 1.5 eV of the Fermi level it is lowest (0.19) at +1.20 eV."]}, "run_times": {"this_property": ["Our DFT code, r²SCAN single point with density of states, 2 runs (8 atoms, 405 k-points, 2,304-point k-mesh for the density of states): 25 to 47 s each on 16 vCPUs.", "Of these, the runs added for the analysis of the shells (methods run: r²SCAN) used 13 vCPU-minutes.", "Of these, the runs added for the analysis of the Fermi level (methods run: r²SCAN) used 6.7 vCPU-minutes.", "A calculation may also rest on runs that weren't added for it."]}}